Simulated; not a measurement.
{"formula": "Ge8Se7S", "space_group": "P-1", "property": "orbital make-up of the electronic states", "method": {"name": "r²SCAN+rVV10, with Löwdin's projections of the states", "program": "our DFT code", "known_error": "In our tests on 61 crystals, our DFT code and VASP agreed within 0.05 eV on a centre and 1 point on a share nine times in ten, but another choice of orbitals often changes a share by 10 to 60% of itself, and typically moves a centre by 0.1 eV, or by 0.3 for an early metal's d and 0.7 for a metal's p."}, "notes": ["Our DFT code projects the states on free atoms' orbitals, made orthogonal by Löwdin's method, and our own script averages over energy, so counts and shares are approximate.", "A shell's centre is the mean energy of the middle 80% of its filled states, over all its element's atoms, and its marks are the means around their 10% and 90% points. Its count includes its share of the bonds, so a formally empty shell has one too.", "Energies are from the valence-band top, and states are counted down to −17 eV. A shell may have gaps between its marks, so its centre is a mean and needn't be a level. Weight in a distant band can pull a mark far out, and the centre too.", "The shares of the highest filled and the lowest empty state are means over any states that are degenerate with them. Those within 0.3 eV can differ, since a flatter band nearby can outweigh that state.", "The rest of the states lies in shells that aren't named, such as most elements' outer s, or in no orbital, as between the atoms.", "These states are calculated without spin–orbit coupling, which would split Se 4p."], "caution": "The crystal's structure or ground state is in some doubt; see the notes after the results.", "structure": {"cell": {"a": 8.805, "b": 8.805, "c": 11.539, "alpha": 73.81, "beta": 73.65, "gamma": 62.17}, "sites": [["Ge", "2i", 0.088, 0.2162, 0.1227], ["Ge", "2i", 0.0898, 0.4721, 0.6256], ["Ge", "2i", 0.1533, 0.0244, 0.8768], ["Ge", "2i", 0.1587, 0.7781, 0.3762], ["Ge", "2i", 0.3332, 0.7267, 0.6297], ["Ge", "2i", 0.3495, 0.4641, 0.1214], ["Ge", "2i", 0.4004, 0.2845, 0.8785], ["Ge", "2i", 0.409, 0.0274, 0.3754], ["Se", "2i", 0.0305, 0.5211, 0.1459], ["Se", "2i", 0.1023, 0.0964, 0.3512], ["Se", "2i", 0.1471, 0.1537, 0.6481], ["Se", "2i", 0.2808, 0.7701, 0.1469], ["Se", "2i", 0.358, 0.3437, 0.3496], ["Se", "2i", 0.3936, 0.4076, 0.6505], ["Se", "2i", 0.4698, 0.9778, 0.8529], ["S", "2i", 0.2156, 0.7361, 0.8467]], "relaxed_in": "r²SCAN+rVV10", "starting_structure": "an ordered model of a disordered alloy, made by putting other elements into a structure from the Materials Project or the Crystallography Open Database and relaxing it with the learned potential PET-OMat"}, "values": {"filled_shells": {"Ge 4s": {"electrons_per_atom": 1.8, "centre_eV": -6.91, "lower_mark_eV": -11.2, "upper_mark_eV": -1.2}, "Ge 4p": {"electrons_per_atom": 2.0, "centre_eV": null, "lower_mark_eV": null, "upper_mark_eV": -1.2}, "Se 4p": {"electrons_per_atom": 4.3, "centre_eV": -3.16, "lower_mark_eV": -7.2, "upper_mark_eV": -1.0}, "S 3p": {"electrons_per_atom": 4.4, "centre_eV": -3.58, "lower_mark_eV": -7.7, "upper_mark_eV": -1.3}}, "shares_within_0.3_eV_of_the_valence_band_top_percent": {"Se 4p": 56, "Ge 4s": 21, "Ge 4p": 14, "S 3p": 6, "the rest": 2}, "shares_within_0.3_eV_of_the_conduction_band_bottom_percent": {"Ge 4p": 62, "Se 4p": 15, "Ge 4s": 8, "S 3p": 2, "the rest": 13}, "shares_of_the_highest_filled_state_percent": {"Se 4p": 55, "Ge 4s": 19, "Ge 4p": 15, "S 3p": 8, "the rest": 2}, "shares_of_the_lowest_empty_state_percent": {"Ge 4p": 70, "Se 4p": 9, "Ge 4s": 8, "S 3p": 1, "the rest": 12}}, "ground_state": {"method": "r²SCAN+rVV10", "program": "our DFT code", "energy_above_hull_meV_per_atom": 30, "magnetic_order": "none"}, "notes_on_the_results": {"notes": ["Part of Ge 4p lies far down, among the s bands, which pull its lower mark down to −12.3 eV, and can pull its centre too, which comes out at −3.98 eV, so neither is given as a value.", "The remaining notes are on the crystal's structure and ground state.", "At its size, the gap in r²SCAN+rVV10 is typically 20 to 40% too narrow, by our tests, and can be under half the real one."]}, "run_times": {"this_property": ["Our DFT code, r²SCAN+rVV10 single point with density of states (32 atoms, 48 k-points, 320-point k-mesh for the density of states): 6.5 min on 16 vCPUs (AMD EPYC)."]}}